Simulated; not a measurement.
{"series": "Y at charge +1 in amorphous films", "what_changes": "the film", "about": "These values are gathered from the members' own records, and the series may have further members that aren't given here. A pair of members is compared in the methods that have both. The methods disagree on it if two put it in opposite orders, each by more than any stated margin, and it's otherwise too close to tell if one is within that margin. Signs are counted likewise. A percentage is null where the mean size is within the margin. Agreement between methods doesn't show that they're right.", "quantities": [{"quantity": "the barrier to moving 10 Å from the lowest site, in eV", "methods_and_checks": ["Plane-wave PAW DFT, at Γ, as means over one to four periodic amorphous cells. The cells were quenched by a learned potential, or built by bond switching with an assumed chemistry and annealed by one, and then relaxed by DFT. r²SCAN found the structures. The other methods are single points at its lowest sites and its one or two highest tops, and may themselves prefer others. DD-PBE0 is PBE0 with 1/ε∞ of exact exchange. The guest is one added atom, and a charge is the whole cell's. The barriers missed their check, as singly charged ions' barriers in SiO₂ and As₂Se₃ were about a quarter too low, and most other films and charges are unchecked. Cells scatter by about 20%, and barriers over 2.8 eV are usually too high, as lower chains are missed."], "members": [{"member": "amorphous AlN", "note": "Some have doubts on their state or path.", "r²SCAN": 4.43, "r²SCAN+rVV10": 4.45, "HSE06": 4.36, "DD-PBE0": 4.37}, {"member": "amorphous As₂Se₃", "note": "Some have doubts on their state or path.", "r²SCAN": 1.94, "r²SCAN+rVV10": 1.92, "PBEsol": 1.67, "HSE06": 2.06, "DD-PBE0": 1.91}, {"member": "amorphous GeO₂", "note": "Some have doubts on their state or path.", "r²SCAN": 2.94, "PBEsol": 2.73, "HSE06": 3.13}, {"member": "amorphous GeSe", "r²SCAN": 1.54, "r²SCAN+rVV10": 1.52, "PBEsol": 1.48, "HSE06": 1.73, "DD-PBE0": 1.52}, {"member": "amorphous GeSe₂", "note": "Some have doubts on their state or path.", "r²SCAN": 2.47, "r²SCAN+rVV10": 2.46, "PBEsol": 2.19, "DD-PBE0": 2.54}, {"member": "amorphous GeS₂", "note": "Some have doubts on their state or path.", "r²SCAN+rVV10": 2.03, "PBEsol": 1.96, "HSE06": 2.15, "DD-PBE0": 2.15}, {"member": "amorphous Ge₂As₃Se₅", "note": "Some have doubts on their state or path.", "r²SCAN+rVV10": 2.73, "PBEsol": 2.42, "DD-PBE0": 2.69}, {"member": "amorphous SiBCN with 8% H", "note": "Some have doubts on their state or path.", "DD-PBE0": 4.2}, {"member": "amorphous SiOCN with 11% H", "note": "Some have doubts on their state or path.", "r²SCAN": 3.59, "r²SCAN+rVV10": 3.57, "PBEsol": 3.46, "DD-PBE0": 3.61}, {"member": "amorphous SiO₂", "note": "Some have doubts on their state or path.", "r²SCAN": 3.39, "r²SCAN+rVV10": 3.38, "PBEsol": 3.13, "HSE06": 3.5}, {"member": "amorphous SiO₂ of low density", "note": "Some have doubts on their state or path.", "HSE06": 3.74, "DD-PBE0": 4.24}, {"member": "amorphous SiO₂ of ordinary density, built by bond switching", "note": "Some have doubts on their state or path.", "r²SCAN": 3.85, "r²SCAN+rVV10": 3.89, "HSE06": 3.83, "DD-PBE0": 4.02}, {"member": "amorphous SiO₂ with one OH group to six Si", "note": "Some have doubts on their state or path.", "PBEsol": 3.87, "DD-PBE0": 4.3}, {"member": "amorphous SiOₓ with x = 1.5", "note": "Some have doubts on their state or path.", "r²SCAN": 2.34, "r²SCAN+rVV10": 2.31, "PBEsol": 2.03, "HSE06": 2.44, "DD-PBE0": 2.66}, {"member": "amorphous SiOₓ with x = 1.75", "note": "Some have doubts on their state or path.", "r²SCAN+rVV10": 3.41, "PBEsol": 3.1, "DD-PBE0": 3.57}, {"member": "amorphous Si₂N₂O", "note": "Some have doubts on their state or path.", "r²SCAN+rVV10": 4.89, "HSE06": 4.83, "DD-PBE0": 4.84}, {"member": "amorphous Si₃N₄", "note": "Some have doubts on their state or path.", "r²SCAN": 5.99, "r²SCAN+rVV10": 6.03, "PBEsol": 5.61, "HSE06": 5.85, "DD-PBE0": 5.86}, {"member": "amorphous silicon oxycarbide with 9% C and no H", "note": "Some have doubts on their state or path.", "r²SCAN": 3.49, "PBEsol": 3.3, "DD-PBE0": 3.76}, {"member": "amorphous sp²-bonded BN", "note": "Some have doubts on their state or path.", "r²SCAN+rVV10": 3.76}, {"member": "borophosphosilicate glass with three B and two P to 14 Si", "note": "Some have doubts on their state or path.", "r²SCAN": 5.38, "r²SCAN+rVV10": 5.37, "PBEsol": 5.01, "HSE06": 5.43, "DD-PBE0": 5.7}, {"member": "borosilicate glass with four B to 15 Si", "note": "Some have doubts on their state or path.", "r²SCAN+rVV10": 3.72, "HSE06": 3.89, "DD-PBE0": 3.95}, {"member": "densified amorphous SiO₂", "note": "Some have doubts on their state or path.", "r²SCAN": 3.93, "r²SCAN+rVV10": 3.87, "HSE06": 4.08, "DD-PBE0": 4.2}, {"member": "fluorosilicate glass (SiOF) with 7% F", "note": "Some have doubts on their state or path.", "r²SCAN": 2.98, "PBEsol": 2.8, "HSE06": 3.17, "DD-PBE0": 3.25}, {"member": "hydrogenated amorphous carbon (a-C:H) with 36% H", "note": "Some have doubts on their state or path.", "r²SCAN": 2.68, "r²SCAN+rVV10": 2.67, "HSE06": 2.82}, {"member": "hydrogenated amorphous silicon carbide (SiC:H) with 42% H", "note": "Some have doubts on their state or path.", "PBEsol": 2.81, "HSE06": 3.12, "DD-PBE0": 3.12}, {"member": "hydrogenated amorphous silicon carbonitride (SiCN:H) with 21% H", "note": "Some have doubts on their state or path.", "r²SCAN": 3.87, "r²SCAN+rVV10": 3.93, "PBEsol": 3.72, "DD-PBE0": 3.74}, {"member": "hydrogenated amorphous silicon carbonitride (SiCN:H) with 39% H", "note": "Some have doubts on their state or path.", "r²SCAN": 3.59, "r²SCAN+rVV10": 3.57, "PBEsol": 3.48, "HSE06": 3.64}, {"member": "hydrogenated amorphous silicon nitride (SiN:H) with 20% H", "note": "Some have doubts on their state or path.", "r²SCAN+rVV10": 3.97, "PBEsol": 3.66, "HSE06": 4.06}, {"member": "hydrogenated amorphous silicon, with 10% H", "note": "Some have doubts on their state or path.", "r²SCAN": 2.24, "r²SCAN+rVV10": 2.26, "PBEsol": 1.85, "HSE06": 2.22}, {"member": "organosilicate glass (SiCOH) with CH₂ as a quarter of its bridges", "note": "Some have doubts on their state or path.", "r²SCAN": 3.26, "r²SCAN+rVV10": 3.24, "HSE06": 3.32}, {"member": "organosilicate glass (SiCOH) with one methyl group to each Si", "note": "Some have doubts on their state or path.", "r²SCAN": 4.68, "r²SCAN+rVV10": 4.67, "PBEsol": 4.38, "HSE06": 4.73, "DD-PBE0": 4.85}, {"member": "organosilicate glass (SiCOH) with one methyl group to three Si", "note": "Some have doubts on their state or path.", "r²SCAN": 3.54, "r²SCAN+rVV10": 3.5, "PBEsol": 3.27, "HSE06": 3.64}, {"member": "organosilicate glass (SiCOH) with two methyl groups to three Si", "note": "Some have doubts on their state or path.", "r²SCAN": 4.27, "r²SCAN+rVV10": 4.2}, {"member": "phosphosilicate glass with one P to eight Si", "note": "Some have doubts on their state or path.", "r²SCAN": 4.82, "r²SCAN+rVV10": 4.78, "PBEsol": 4.38, "HSE06": 4.94}, {"member": "porous organosilicate glass (SiCOH) with two methyl groups to three Si", "note": "Some have doubts on their state or path.", "r²SCAN+rVV10": 5.08, "PBEsol": 4.74, "HSE06": 5.15, "DD-PBE0": 5.53}, {"member": "silicon-rich hydrogenated amorphous silicon nitride (SiN:H) with 13% H", "r²SCAN": 3.53, "r²SCAN+rVV10": 3.55, "PBEsol": 3.06, "HSE06": 3.46, "DD-PBE0": 3.49}]}]}